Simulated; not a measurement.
{"formula": "Cr3Rh4Ge", "space_group": "I4/mmm", "property": "magnetocrystalline anisotropy and orbital moments", "method": {"name": "r²SCAN with spin–orbit coupling, in the projected form, by second variation, summed by tetrahedra", "program": "dft", "known_error": "On 20 ferromagnetic metals in our tests, given their measured structures and orders, it had the measured easy direction for 16 and the anisotropy constant within a factor of two for 10, but another order can reverse its sign. r²SCAN has no unique form for spins that can tilt. On 60 random magnets with small cells, in the DFT code but with smearing, older PAW data and coarser k-meshes, the spin–orbit part in its multicollinear form, which we trust less, differed from the projected form's by a median of 21%, and had the other sign for 6. In the projected form, second variation came within 10% of self-consistent runs for 56 of the 58 of those that had both."}, "notes": ["The anisotropy is for 0 K, and includes the dipolar energy. We haven't tested the orbital moments against measurements.", "The remaining notes are on the crystal's structure and ground state.", "r²SCAN can give a metal moments that are too large, or that the real one lacks, and can choose the wrong order.", "r²SCAN's large moments on Cr made several metals' volumes over 5% too large in our tests."], "structure": {"cell": {"a": 3.917, "c": 14.227}, "sites": [["Cr", "2a", 0, 0, 0], ["Cr", "4e", 0, 0, 0.2512], ["Rh", "8g", 0, 0.5, 0.1218], ["Ge", "2b", 0, 0, 0.5]], "relaxed_in": "r²SCAN", "starting_structure": "a calculated one from the Alexandria database"}, "values": {"anisotropy_constant_MJ_per_m3": -2.78, "anisotropy_energy_meV_per_magnetic_atom": -0.63, "easy_plane_at_right_angles_to": "c", "direction_is_clear_of_the_k_point_error": true, "orbital_moments_μB": {"spins along c": {"Cr1": -0.003, "Cr2": 0.001, "Rh": 0.007, "Ge": -0.002}, "spins along a": {"Cr1": 0.01, "Cr2": 0.012, "Rh": 0.007, "Ge": 0.0}}}, "ground_state": {"method": "r²SCAN", "program": "dft", "energy_above_hull_meV_per_atom": null, "magnetic_order": "antiferromagnetic"}, "notes_on_the_results": {"notes": ["In the calculated order, spins are opposed in all of the Cr2–Cr2 pairs at 2.77 Å and in none of the Cr1–Cr2 pairs at 3.57 Å. An element's sites are numbered as they come in the structure. The real crystal's pattern can be another.", "Spin–orbit coupling is added to the collinear state by second variation. In r²SCAN the spin moments within atomic spheres are Cr1 ±2.93, Cr2 ±2.85, Ge ±0.06 μB.", "The spins lie in the plane at right angles to c. Along c they cost 0.63 meV per magnetic atom more, so K = −2.78 MJ/m³, to within about 0.03 from the k-points and how they are summed.", "In meV per magnetic atom, the energy along a less that along c is made of −0.64 from spin–orbit coupling in second variation with smearing, −0.01 from removing the smearing and +0.02 from the dipolar fields between the atoms (without a sample's shape). Half the change in each element's spin–orbit energy is Cr +0.08, Rh −0.71, Ge −0.01. That splits what two elements cause together equally between them, and would add up to the first part if second order were exact.", "Orbital moments are means over a site's atoms, projected on orthogonalised (Löwdin) atomic orbitals, in second variation, and positive where parallel to the atom's spin.", "The dipolar part is summed over the spin density of the run without spin–orbit coupling. It leaves out each atom's field on itself, taking an atom to be all the points that lie nearest to it.", "In its projected form, r²SCAN sees the spin density only along the direction that is being tested, so a tilt of the spins away from that direction has no exchange field.", "The finest k-mesh has 1,600 points. The directions' energies are summed on it by tetrahedra, which have no smearing but converge more slowly with the k-mesh. The density, the spin and orbital moments and the elements' shares have a Gaussian smearing of 0.1 eV. The PAW data and the cutoff, of 528 eV, are the defaults of the DFT code.", "The remaining notes are on the crystal's structure and ground state.", "The energy above the hull isn't given."]}, "run_times": {"this_property": ["r²SCAN single point (16 atoms, 200 k-points, spin-polarised): 32 s on 8 vCPUs (Intel Xeon).", "NumPy and SciPy, dipolar sum over the spin density: 8 s on 8 vCPUs (Intel Xeon).", "r²SCAN single point with force-theorem magnetic anisotropy, continued from the converged state (16 atoms, 200 k-points, 1,600-point k-mesh for the non-self-consistent bands, spin-polarised): 7.6 min on 8 vCPUs (Intel Xeon).", "Together these used 66 vCPU-minutes."]}}